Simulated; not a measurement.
{"formula": "LiAuF5", "space_group": "P-1", "property": "effective masses", "method": {"name": "r²SCAN without spin–orbit coupling or phonons, as the bare bands' conductivity masses, averaged over each edge's carriers at 300 K", "program": "The DFT code and BoltzTraP2 26.3.1"}, "notes": ["A carrier's mass is the harmonic mean over directions.", "The distance to the next band is the least at one k-point, among the states within 0.1 eV of the edge.", "A density-of-states mass gives the effective density of states at 300 K, and can lie under the conductivity mass where a band isn't parabolic.", "Spin–orbit coupling on its heavy atoms can change the masses markedly.", "Values are capped at 50 mₑ. A heavier mass is only rough, and the interpolation's noise can make it far too light.", "Coordinates of k are in the reciprocal axes of the conventional cell.", "The remaining notes are on the crystal's structure and ground state.", "In our tests on compounds of Rh, Ir, Pd, Pt or Au with oxygen or a halogen, the gap in r²SCAN was typically 30 to 50% narrower than HSE06's, which may itself be too wide.", "With spin–orbit coupling a gap in r²SCAN is usually too narrow, so it needn't be nearer the real one than the gap without."], "caution": "Some of these results are doubtful; see the notes after them.", "structure": {"cell": {"a": 5.074, "b": 5.712, "c": 7.704, "alpha": 87.35, "beta": 112.56, "gamma": 110.05}, "sites": [["Li", "2i", 0.3685, 0.0848, 0.7354], ["Au", "1a", 0, 0, 0], ["Au", "1g", 0, 0.5, 0.5], ["F", "2i", 0.0142, 0.1426, 0.2248], ["F", "2i", 0.1756, 0.7709, 0.1454], ["F", "2i", 0.2905, 0.8371, 0.556], ["F", "2i", 0.3218, 0.3765, 0.6425], ["F", "2i", 0.4037, 0.2044, 1.0272]], "relaxed_in": "r²SCAN", "starting_structure": "a calculated one from the Alexandria database"}, "values": {"electron_mass_mₑ": 25, "electron_masses_by_direction_mₑ": {"at 13° from [1−1−1]": 15, "at 6° from [101]": 25, "at 6° from [110]": "over 50"}, "electron_density_of_states_mass_mₑ": 22, "effective_density_of_conduction_states_at_300_K_per_cm3": 2.7e+21, "conduction_bottom_at": "near k = (0.14, −0.55, 0.15)", "distance_to_the_next_conduction_band_eV": 0.0, "hole_mass_mₑ": 11, "hole_masses_by_direction_mₑ": {"at 4° from b": 3.9, "at 17° from a": "over 50", "normal to the ab plane": "over 50"}, "hole_density_of_states_mass_mₑ": 16, "effective_density_of_valence_states_at_300_K_per_cm3": 1.5e+21, "valence_top_at": "zone-boundary point k = (−0.5, 0.5, 0.5)", "distance_to_the_next_valence_band_eV": 0.1}, "ground_state": {"method": "r²SCAN", "program": "dft", "energy_above_hull_meV_per_atom": 27, "magnetic_order": "none"}, "notes_on_the_results": {"notes": ["Electrons, whose edge lies at a point near k = (0.14, −0.55, 0.15): 14.8 mₑ at 13° from [1−1−1], 24.9 at 6° from [101] and 79 at 6° from [110], with a harmonic mean of 24.9. Their density-of-states mass, with all bands and valleys, is 22.4 mₑ. At the edge's own wavevector, the next band lies 0.13 eV higher. Among the states within 0.1 eV of the edge, that vertical distance falls to zero.", "Holes, whose edge lies at the zone-boundary point k = (−0.5, 0.5, 0.5): 3.89 mₑ at 4° from b, 68 at 17° from a and 1900 normal to the ab plane, with a harmonic mean of 11.0. Their density-of-states mass, with all bands and valleys, is 15.5 mₑ. At the edge's own wavevector, the next band lies 0.21 eV lower. Among the states within 0.1 eV of the edge, that vertical distance falls to about 0.10 eV.", "The gap of these bands, 1.61 eV, is well under HSE06's with spin–orbit coupling, 2.92, so their edges may be other states than the real ones, or have other shapes.", "The remaining notes are on the crystal's structure and ground state.", "The crystal's relaxation moved far from the starting structure.", "Started from a learned potential's guess instead, DFT relaxes the crystal into another form, with space group P-1 and 13.31 Å³ per atom, which is 9 meV per atom lower, and which the energy above the hull doesn't count."], "on_the_method": {"known_error": "We have no test on bands as narrow as its electrons' and holes', whose masses depend strongly on the functional, and whose real carriers often hop as small polarons."}}, "run_times": {"this_property": ["r²SCAN single point with band energies, 4 runs (14 atoms, 60 k-points): from 10 s (bands at 301 k-points) to 33 s (bands at 141 k-points) on 16 vCPUs (Intel Xeon), summing to 71 s.", "r²SCAN single point with band energies (14 atoms, 60 k-points, bands at 1 k-point): 15 s on 4 vCPUs (Intel Xeon).", "BoltzTraP2, band interpolation and Boltzmann transport (14 atoms, 5 bands, 402 irreducible k-points): 4 s on 4 vCPUs (Intel Xeon).", "Together these used 20 vCPU-minutes."]}}